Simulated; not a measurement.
{"formula": "BaEr2Si3O10", "space_group": "P2_1/m", "property": "effective masses", "method": {"name": "r²SCAN without spin–orbit coupling or phonons, as the bare bands' conductivity masses, averaged over each edge's carriers at 300 K", "program": "Our DFT code and BoltzTraP2 26.3.1"}, "notes": ["A carrier's mass is the harmonic mean over directions.", "The distance to the next band is the least at one k-point, among the states within 0.1 eV of the edge.", "Real 4f levels, which are left out, can lie within the gap, and then take the place of a band edge.", "The remaining notes are on the crystal's structure and ground state.", "Er is calculated as trivalent, with its 4f electrons held in the core, so their moment and levels are left out. Its PAW file is pslibrary's, regenerated with an added f projector that was set by agreement with VASP.", "The gap in r²SCAN is usually too narrow, but the 4f levels that are left out, above all Pr's and Tb's, can really lie inside a wide gap, and make the real one narrower still."], "caution": "Some of these results are doubtful; see the notes after them.", "structure": {"cell": {"a": 5.376, "b": 12.154, "c": 6.822, "beta": 106.68}, "sites": [["Ba", "2e", 0.2396, 0.25, 0.4812], ["Er", "4f", 0.1549, 0.5999, 0.1823], ["Si", "2e", 0.4196, 0.25, 0.0119], ["Si", "4f", 0.3048, 0.5599, 0.7131], ["O", "2e", 0.1241, 0.25, 0.8637], ["O", "2e", 0.634, 0.25, 0.8881], ["O", "4f", 0.1034, 0.5488, 0.8528], ["O", "4f", 0.1612, 0.6207, 0.5008], ["O", "4f", 0.438, 0.056, 0.6924], ["O", "4f", 0.4519, 0.1426, 0.162]], "relaxed_in": "r²SCAN", "starting_structure": "a measured one from the Crystallography Open Database"}, "values": {"electron_mass_mₑ": 0.47, "electron_masses_by_direction_mₑ": {"at 10° from [101]": 0.42, "at 4° from [10−1]": 0.5, "along b": 0.51}, "electron_density_of_states_mass_mₑ": 0.46, "effective_density_of_conduction_states_at_300_K_per_cm3": 7.9e+18, "conduction_bottom_at": "Γ", "distance_to_the_next_conduction_band_eV": 0.52, "hole_mass_mₑ": 7.4, "hole_masses_by_direction_mₑ": {"along b": 5.4, "at 13° from [10−1]": 8.0, "along [101]": 11}, "hole_density_of_states_mass_mₑ": 8.1, "effective_density_of_valence_states_at_300_K_per_cm3": 5.7e+20, "valence_top_at": "Γ", "distance_to_the_next_valence_band_eV": 0.0}, "ground_state": {"method": "r²SCAN", "program": "our DFT code", "energy_above_hull_meV_per_atom": 0, "magnetic_order_without_4f_moments": "none"}, "notes_on_the_results": {"on_the_method": {"known_error": "We have no test on bands as narrow as its holes', whose masses depend strongly on the functional, and whose real carriers often hop as small polarons."}}, "run_times": {"this_property": ["Our DFT code, r²SCAN single point with band energies, 5 runs (32 atoms, 24 k-points): from 20 s (bands at 44 k-points) to 45 s (bands at 320 k-points) on 16 vCPUs (AMD EPYC), summing to 3.0 min.", "BoltzTraP2, band interpolation and Boltzmann transport (32 atoms, 9 bands, 513 irreducible k-points): 7 s on 4 vCPUs (AMD EPYC).", "Together these used 49 vCPU-minutes."]}}